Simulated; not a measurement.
{"series": "Exchange of hydroxide, oxide or water for C₂H₂O₄, to give V(V) with 1 × oxalate, at a net charge of q", "what_changes": "the net charge q, by protons", "about": "These values are gathered from the members' own records, and the series may have further members that aren't given here. A pair of members is compared in the methods that have both. The methods disagree on it if two put it in opposite orders, each by more than any stated margin, and it's otherwise too close to tell if one is within that margin. Signs are counted likewise. A percentage is null where the mean size is within the margin. Agreement between methods doesn't show that they're right.", "quantities": [{"quantity": "log₁₀ K of exchange, with 12 outer waters", "methods_and_checks": ["Single points in def2-TZVPD and SMD water, with any CCSD(T) in a local approximation (DLPNO) and near its basis limit, on B3LYP-D4's structures and vibrations of the lowest forms that a learned potential proposed, at 25 °C. Any CCSD(T) has ωB97M-V's outer waters. All methods share their arrangements, which scatter by about 6 kJ/mol a solute, so small differences between members may be chance. We found too few measured constants of this sort to check it. As a rough guide, this is the check of our binding constants. Against 553 binding constants that were measured, or follow from measured constants, ωB97M-V's values with 12 outer waters were 2.5 powers of ten off on average (50% of their mean size), with a mean error of +1.8.", "The local approximation can err more for a metal's oxo ions than for other species. On seven such reactions it was within 0.04 eV of canonical CCSD(T) for four, and off by 1.0, 2.2 and 2.3 powers of ten for the rest, the last being for HMnO₄'s pKa with no outer waters, which it puts at −2.0 against the canonical −4.3 (about 50% off)."], "members": [{"member": "q = +1", "note": "[VO₂(H₂O)₄]⁺ + C₂H₂O₄ ⇌ [VO(C₂HO₄)(OH)(H₂O)₂]⁺ + 2 H₂O. Its record lists a doubt.", "ωB97M-V": -2.0, "PBE0-D3(BJ)": -0.7, "r²SCAN-D4": 0.1}, {"member": "q = 0", "note": "[VO(OH)₃] + C₂H₂O₄ ⇌ [VO(C₂O₄)(OH)(H₂O)₂]. Its record lists a doubt.", "ωB97M-V": 4.2, "PBE0-D3(BJ)": 2.6, "r²SCAN-D4": 4.1}, {"member": "q = −1", "note": "[VO₂(OH)₂]⁻ + C₂H₂O₄ ⇌ [VO₂(C₂O₄)(H₂O)]⁻ + H₂O. Its record lists a doubt.", "ωB97M-V": 8.1, "PBE0-D3(BJ)": 6.7}]}, {"quantity": "log₁₀ K of exchange, with no outer waters", "methods_and_checks": ["Single points in def2-TZVPD and SMD water, with any CCSD(T) in a local approximation (DLPNO) and near its basis limit, on B3LYP-D4's structures and vibrations of the lowest forms that a learned potential proposed, at 25 °C. Each species' form was chosen by ωB97M-V, allowing for outer waters, and so needn't be its lowest without them, or in another method. We found too few measured constants of this sort to check it. As a rough guide, this is the check of our binding constants. Against 553 binding constants that were measured, or follow from measured constants, ωB97M-V's values with no outer waters were 9.3 powers of ten off on average (185% of their mean size), with a mean error of +9.3.", "The local approximation can err more for a metal's oxo ions than for other species. On seven such reactions it was within 0.04 eV of canonical CCSD(T) for four, and off by 1.0, 2.2 and 2.3 powers of ten for the rest, the last being for HMnO₄'s pKa with no outer waters, which it puts at −2.0 against the canonical −4.3 (about 50% off)."], "members": [{"member": "q = +1", "note": "[VO₂(H₂O)₄]⁺ + C₂H₂O₄ ⇌ [VO(C₂HO₄)(OH)(H₂O)₂]⁺ + 2 H₂O. Its record lists a doubt.", "ωB97M-V": -1.4, "PBE0-D3(BJ)": -0.5, "r²SCAN-D4": 0.2, "LC-ωPBE-D3(BJ)": -1.1}, {"member": "q = 0", "note": "[VO(OH)₃] + C₂H₂O₄ ⇌ [VO(C₂O₄)(OH)(H₂O)₂]. Its record lists a doubt.", "ωB97M-V": -0.2, "PBE0-D3(BJ)": -1.0, "r²SCAN-D4": 1.7, "LC-ωPBE-D3(BJ)": -0.7}, {"member": "q = −1", "note": "[VO₂(OH)₂]⁻ + C₂H₂O₄ ⇌ [VO₂(C₂O₄)(H₂O)]⁻ + H₂O. Its record lists a doubt.", "r²SCAN-D4": 7.4, "LC-ωPBE-D3(BJ)": 8.0}]}, {"quantity": "the product's shortest bond from the centre to that ligand, in Å", "methods_and_checks": ["B3LYP-D4 in C-PCM water, with no outer waters. Each species' form was chosen by ωB97M-V, allowing for outer waters, and so needn't be its lowest without them, or in another method."], "members": [{"member": "q = +1", "note": "In [VO(C₂HO₄)(OH)(H₂O)₂]⁺.", "B3LYP-D4": 1.924}, {"member": "q = 0", "note": "In [VO(C₂O₄)(OH)(H₂O)₂].", "B3LYP-D4": 1.924}, {"member": "q = −1", "note": "In [VO₂(C₂O₄)(H₂O)]⁻.", "B3LYP-D4": 1.972}]}]}